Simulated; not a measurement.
{"material": "amorphous SiO₂/largely crystalline HfO₂ with an oxide layer of 75% Tc and 25% B", "family": "dipole layers between amorphous silica and largely crystalline hafnia", "design": {"dopant": "B", "codopant": "Tc", "share": 75}, "added_cations_1e14_per_cm2": {"B": 1.81, "Tc": 5.44}, "method": "Learned potentials made this structure. NEP89 quenched the two films, and PET-MAD relaxed them, and then, with every mass set to 25 u, melted the middle of the stack at 5000 K, held it at 3200 K for 4.5 ps, cooled it to 1400 K in 9 ps and then to 100 K, and relaxed it. r²SCAN at 500 eV (PAW, Γ point, dipole correction) then relaxed it for up to 12 steps, towards 0.12 eV/Å. Atoms tagged 0 stayed where the potentials put them, and those tagged 2 moved as one body. The undoped stacks' and crystalline oxides' values were calculated beforehand in the DFT code, with the same PAW files. A threshold shift is the vacuum step of a blank, which is the same stack with a layer of HfO₂, less this stack's. In trials with Tc alone, no chain of bonds joined the silica to the hafnia in 8 of 11 cells. The shift of such a cell is that of two separate faces with the oxide between them, and not of a bonded gate stack.", "check_against_measurements": "This method missed its check: for six elements, differences between mean shifts were 0.32 V off, where 0.25 was allowed and predicting no change gives 0.44. That supports a large change's direction, and not its size. The other quantities are unchecked. No measured shift was compared for B. No measured shift was compared for Tc.", "limits": "There is no silicon channel, gate metal or fixed charge, and the layer was put at the interface by hand. The potentials have no explicit long-range electrostatics. PET-MAD's energies favour large dipoles more than r²SCAN's do, so it probably exaggerates differences between layers. The slab's free faces can set its gap. The melt's height is fixed by an assumed volume for each oxide, which the added thickness mostly repeats.", "note": "This is one small glass. Its step scatters from glass to glass by 0.6 to 1.2 V, depending on the layer, so only the mean of many is a prediction. A state's shares are as the DFT code divides it among the atoms, and another division would give other shares.", "zero_of_the_shifts": "The blank only adds HfO₂ to HfO₂, which should shift nothing, yet its vacuum step lies 0.26 ± 0.05 V from that of the stack with no layer, for an unknown cause. So the zero of these shifts is unsure by about that much, and those from the blank were mostly more negative than the measured ones.", "r2SCAN": {"vacuum_step_hafnia_less_silica_eV": -1.874, "slab_gap_eV": 1.888, "highest_filled_state_shares": {"Si": 0.0, "O": 0.95, "Hf": 0.05, "Tc": 0.0, "B": 0.01}, "lowest_empty_state_shares": {"Si": 0.0, "O": 0.47, "Hf": 0.02, "Tc": 0.5, "B": 0.01}, "threshold_shift_V": 0.247, "largest_force_left_eV_per_angstrom": 0.107, "dopants": {"B": {"effective_coordination_number": 2.93, "oxygen_bond_angstrom": 1.374, "share_of_its_oxygens_on_Si": 0.0, "share_of_its_oxygens_on_Hf": 0.67}, "Tc": {"effective_coordination_number": 3.86, "oxygen_bond_angstrom": 1.71, "share_of_its_oxygens_on_Si": 0.0, "share_of_its_oxygens_on_Hf": 0.38}}, "Si_O_Si_bridges": 48, "oxygens_on_one_Si": 0, "O_O_bonds": 0}, "structure_from_the_learned_potentials": {"cell_angstrom": [10.5, 10.5, 32.0], "elements": "Si Si O O Si O O Si O Si Si Si O O O O Si Si O O O O Si O O O O O Si O Si O O O O O Si O Si O Si O O O O O O O O O Si O Si Si Si Si O Si O O O O O Si Si O O O O O O Si O O O O O O Hf O O O O O Hf O O Hf O Hf O O Hf O O O Hf Hf O Hf Hf O O Hf O O O O Hf Hf O Hf Hf Hf O O O O Hf O O O O O O O Hf O Hf Hf O O Hf O O O O Hf Hf Hf O Hf O O O O O Tc B O O O O O B Tc O Tc O O O O O Tc O Tc O O O O O O Tc O O O", "tags": "10011110111001011101001010100101101010011100011111101000111000010011101011221221211222222111112112122221121222212121111222111111212221212121112211111111111111111111111111111111", "positions_angstrom": [[7.161, 4.133, 12.367], [10.06, 7.42, 6.564], [2.42, 7.739, 7.702], [3.64, 8.175, 10.051], [10.259, 0.817, 12.747], [0.604, 3.452, 9.694], [6.117, 5.881, 10.156], [6.4, 3.985, 7.11], [5.417, 10.322, 10.773], [2.363, 1.425, 12.235], [7.491, 1.221, 12.817], [7.18, 6.887, 6.258], [9.618, 8.591, 7.616], [3.872, 1.062, 12.63], [2.889, 2.609, 8.626], [0.667, 9.17, 9.858], [0.611, 3.36, 11.306], [7.415, 4.942, 9.759], [6.654, 5.325, 6.168], [0.142, 4.811, 11.813], [2.307, 5.9, 5.907], [6.117, 7.909, 5.527], [4.933, 5.343, 11.182], [0.992, 3.598, 7.1], [4.151, 4.253, 10.27], [8.722, 7.001, 5.698], [9.93, 7.352, 11.634], [6.251, 1.048, 8.674], [8.091, 9.01, 7.98], [4.991, 9.235, 16.936], [3.432, 8.661, 8.552], [2.015, 0.634, 10.852], [1.265, 0.96, 13.372], [0.709, 1.144, 8.548], [7.372, 3.702, 10.81], [4.889, 4.062, 7.68], [9.412, 5.832, 11.553], [2.571, 5.163, 8.381], [4.986, 8.916, 6.152], [1.857, 8.153, 11.995], [1.495, 0.021, 9.443], [10.213, 9.836, 12.122], [0.806, 8.001, 5.66], [0.138, 6.085, 7.325], [6.625, 2.439, 6.529], [6.247, 0.259, 13.249], [7.618, 1.02, 11.185], [8.242, 5.35, 12.619], [10.138, 2.122, 11.752], [8.789, 5.738, 10.048], [3.414, 7.93, 11.626], [2.778, 10.134, 8.545], [0.42, 8.603, 11.384], [1.266, 2.675, 8.435], [3.678, 4.028, 8.746], [6.469, 0.862, 7.049], [3.917, 6.417, 11.817], [4.952, 10.382, 12.334], [7.256, 2.779, 13.225], [7.447, 4.266, 8.31], [7.717, 10.283, 6.993], [4.834, 8.659, 7.758], [3.55, 8.438, 5.465], [6.781, 0.255, 10.012], [1.484, 5.181, 7.155], [7.299, 7.582, 7.743], [2.079, 2.999, 11.93], [7.738, 9.534, 9.479], [8.874, 0.844, 13.594], [5.354, 0.035, 6.124], [4.284, 8.928, 12.575], [2.321, 7.546, 6.088], [0.046, 9.124, 21.491], [4.197, 2.689, 18.035], [3.615, 4.313, 26.484], [6.06, 7.807, 26.531], [0.105, 6.195, 21.665], [6.38, 6.056, 24.719], [7.496, 0.808, 24.999], [5.021, 4.024, 22.403], [3.659, 6.052, 24.523], [1.648, 6.648, 16.705], [2.878, 6.167, 21.156], [8.913, 9.555, 24.522], [7.497, 4.307, 25.005], [8.867, 7.808, 26.48], [3.614, 0.808, 26.474], [2.248, 7.805, 25.001], [6.055, 0.803, 26.524], [6.401, 0.766, 20.768], [2.187, 2.277, 21.006], [8.026, 7.881, 22.856], [1.441, 7.645, 21.264], [7.889, 4.304, 22.837], [8.861, 0.81, 26.476], [1.742, 1.405, 16.67], [3.856, 9.494, 22.468], [10.161, 6.055, 26.108], [2.372, 7.98, 22.978], [2.248, 4.307, 25.005], [4.913, 9.553, 26.103], [6.378, 2.558, 24.717], [1.133, 9.556, 24.721], [6.442, 4.13, 20.868], [7.886, 9.737, 20.617], [6.059, 4.302, 26.535], [10.386, 3.484, 21.48], [8.907, 2.561, 24.523], [4.91, 6.054, 26.111], [2.245, 0.807, 25.003], [3.658, 2.563, 24.524], [4.433, 6.082, 22.47], [7.5, 7.805, 25.004], [3.715, 2.466, 22.36], [1.129, 6.055, 24.714], [2.49, 0.714, 22.931], [6.898, 0.882, 18.595], [9.33, 3.872, 15.212], [1.229, 0.497, 21.231], [8.865, 4.313, 26.481], [3.661, 9.553, 24.518], [1.128, 2.556, 24.714], [2.454, 4.147, 22.838], [4.99, 2.415, 20.288], [3.645, 7.533, 18.688], [7.183, 2.446, 16.289], [7.672, 5.851, 18.634], [7.596, 2.388, 20.859], [10.16, 9.555, 26.11], [8.563, 6.123, 22.016], [0.81, 7.803, 26.531], [0.804, 0.807, 26.532], [4.91, 2.556, 26.11], [6.349, 7.488, 18.422], [0.808, 4.303, 26.531], [0.941, 5.124, 18.996], [3.617, 7.806, 26.473], [8.909, 9.661, 22.471], [10.159, 2.556, 26.108], [1.621, 4.353, 20.995], [2.57, 9.479, 20.904], [8.966, 2.565, 22.374], [6.384, 9.554, 24.711], [8.907, 6.058, 24.522], [7.6, 0.732, 22.77], [8.426, 7.465, 20.014], [8.847, 3.973, 17.995], [0.66, 6.54, 18.038], [4.143, 3.092, 19.355], [5.251, 9.668, 19.854], [8.57, 9.214, 18.405], [0.653, 0.568, 19.254], [3.341, 4.059, 19.8], [6.289, 6.016, 21.591], [8.285, 8.758, 19.706], [8.046, 0.206, 17.467], [4.977, 0.717, 22.196], [3.635, 3.758, 16.601], [5.648, 4.697, 12.488], [10.158, 0.898, 22.426], [4.148, 3.035, 15.178], [1.968, 3.991, 16.549], [7.226, 5.33, 16.442], [4.955, 8.554, 18.464], [0.974, 7.836, 19.156], [8.15, 3.846, 16.406], [3.037, 10.12, 18.239], [8.304, 5.009, 20.338], [9.412, 1.145, 17.177], [4.342, 5.276, 16.716], [5.015, 7.966, 22.564], [6.134, 4.71, 19.022], [1.5, 0.12, 17.722], [9.5, 6.556, 17.532], [0.716, 9.378, 16.882], [7.407, 10.148, 16.034]]}, "structure_after_r2SCAN": {"cell_angstrom": [10.5, 10.5, 32.0], "elements": "Si Si O O Si O O Si O Si Si Si O O O O Si Si O O O O Si O O O O O Si O Si O O O O O Si O Si O Si O O O O O O O O O Si O Si Si Si Si O Si O O O O O Si Si O O O O O O Si O O O O O O Hf O O O O O Hf O O Hf O Hf O O Hf O O O Hf Hf O Hf Hf O O Hf O O O O Hf Hf O Hf Hf Hf O O O O Hf O O O O O O O Hf O Hf Hf O O Hf O O O O Hf Hf Hf O Hf O O O O O Tc B O O O O O B Tc O Tc O O O O O Tc O Tc O O O O O O Tc O O O", "tags": "10011110111001011101001010100101101010011100011111101000111000010011101011221221211222222111112112122221121222212121111222111111212221212121112211111111111111111111111111111111", "positions_angstrom": [[7.177, 4.118, 12.366], [10.06, 7.42, 6.564], [2.42, 7.739, 7.702], [3.649, 8.168, 10.048], [10.269, 0.818, 12.738], [0.609, 3.452, 9.696], [6.129, 5.869, 10.161], [6.4, 3.985, 7.11], [5.426, 10.311, 10.763], [2.366, 1.425, 12.213], [7.498, 1.204, 12.808], [7.18, 6.887, 6.258], [9.618, 8.591, 7.616], [3.882, 1.071, 12.576], [2.889, 2.609, 8.626], [0.668, 9.162, 9.848], [0.616, 3.364, 11.307], [7.425, 4.934, 9.76], [6.654, 5.325, 6.168], [0.155, 4.819, 11.814], [2.307, 5.9, 5.907], [6.117, 7.909, 5.527], [4.942, 5.334, 11.181], [0.992, 3.598, 7.1], [4.153, 4.251, 10.269], [8.722, 7.001, 5.698], [9.921, 7.357, 11.634], [6.251, 1.048, 8.674], [8.091, 9.01, 7.98], [5.555, 8.493, 17.015], [3.432, 8.661, 8.552], [2.004, 0.633, 10.84], [1.278, 0.962, 13.359], [0.709, 1.144, 8.548], [7.387, 3.693, 10.81], [4.889, 4.062, 7.68], [9.42, 5.833, 11.553], [2.571, 5.163, 8.381], [4.986, 8.916, 6.152], [1.86, 8.126, 11.978], [1.49, 0.017, 9.434], [10.239, 9.838, 12.113], [0.806, 8.001, 5.66], [0.138, 6.085, 7.325], [6.625, 2.439, 6.529], [6.252, 0.246, 13.237], [7.624, 1.025, 11.177], [8.259, 5.332, 12.621], [10.138, 2.134, 11.759], [8.801, 5.725, 10.049], [3.422, 7.926, 11.622], [2.778, 10.134, 8.545], [0.426, 8.596, 11.373], [1.266, 2.675, 8.435], [3.678, 4.028, 8.746], [6.469, 0.862, 7.049], [3.944, 6.419, 11.824], [4.956, 10.382, 12.318], [7.287, 2.768, 13.234], [7.447, 4.266, 8.31], [7.717, 10.283, 6.993], [4.834, 8.659, 7.758], [3.55, 8.438, 5.465], [6.787, 0.253, 10.007], [1.484, 5.181, 7.155], [7.299, 7.582, 7.743], [2.085, 3.001, 11.922], [7.744, 9.532, 9.479], [8.879, 0.81, 13.576], [5.354, 0.035, 6.124], [4.273, 8.937, 12.572], [2.321, 7.546, 6.088], [0.66, 8.366, 21.53], [4.664, 1.867, 18.131], [4.255, 3.543, 26.515], [6.7, 7.038, 26.562], [0.723, 5.442, 21.677], [7.02, 5.286, 24.75], [8.137, 0.038, 25.03], [5.688, 3.234, 22.44], [4.299, 5.283, 24.554], [2.371, 5.955, 16.754], [3.479, 5.422, 21.198], [9.554, 8.785, 24.553], [8.138, 3.537, 25.036], [9.508, 7.038, 26.511], [4.254, 0.039, 26.505], [2.889, 7.035, 25.032], [6.695, 0.033, 26.555], [7.038, 0.016, 20.835], [2.82, 1.507, 21.015], [8.658, 7.11, 22.883], [2.058, 6.9, 21.292], [8.53, 3.549, 22.863], [9.502, 0.04, 26.507], [2.248, 0.733, 16.81], [4.473, 8.72, 22.498], [10.802, 5.286, 26.139], [2.963, 7.239, 23.011], [2.889, 3.537, 25.036], [5.554, 8.784, 26.134], [7.019, 1.788, 24.748], [1.774, 8.786, 24.752], [7.073, 3.379, 20.845], [8.527, 9.002, 20.619], [6.699, 3.533, 26.566], [11.031, 2.721, 21.528], [9.548, 1.791, 24.554], [5.551, 5.284, 26.142], [2.885, 0.038, 25.034], [4.298, 1.794, 24.556], [5.053, 5.282, 22.492], [8.14, 7.035, 25.036], [4.353, 1.71, 22.375], [1.77, 5.285, 24.745], [3.116, -0.044, 22.958], [7.472, 0.164, 18.589], [9.856, 3.228, 15.064], [1.841, -0.251, 21.287], [9.506, 3.543, 26.512], [4.302, 8.783, 24.55], [1.768, 1.786, 24.745], [3.109, 3.392, 22.865], [5.653, 1.622, 20.31], [4.272, 6.745, 18.774], [7.662, 1.919, 16.146], [8.334, 5.104, 18.63], [8.231, 1.629, 20.882], [10.801, 8.785, 26.141], [9.189, 5.356, 22.036], [1.45, 7.034, 26.562], [1.445, 0.038, 26.563], [5.551, 1.786, 26.141], [6.972, 6.738, 18.445], [1.449, 3.534, 26.562], [1.663, 4.378, 19.014], [4.258, 7.037, 26.504], [9.525, 8.891, 22.495], [10.8, 1.786, 26.139], [2.263, 3.602, 21.024], [3.181, 8.734, 20.938], [9.596, 1.813, 22.398], [7.025, 8.784, 24.742], [9.548, 5.288, 24.553], [8.212, -0.037, 22.793], [9.063, 6.731, 20.01], [9.43, 3.261, 17.89], [1.366, 5.801, 18.068], [4.759, 2.297, 19.432], [5.871, 8.888, 19.901], [9.145, 8.48, 18.387], [1.171, -0.188, 19.325], [4.064, 3.308, 19.96], [6.9, 5.25, 21.593], [8.907, 8.022, 19.71], [8.603, -0.527, 17.476], [5.594, -0.055, 22.231], [4.172, 2.821, 16.59], [5.661, 4.674, 12.48], [10.766, 0.134, 22.473], [4.522, 1.876, 15.252], [2.557, 3.297, 16.55], [7.886, 4.778, 16.434], [5.571, 7.776, 18.521], [1.607, 7.115, 19.178], [8.713, 3.241, 16.294], [3.547, 9.334, 18.274], [8.94, 4.249, 20.346], [9.906, 0.484, 17.178], [5.096, 4.218, 16.522], [5.606, 7.175, 22.605], [6.792, 3.975, 18.997], [2.024, -0.614, 17.79], [10.216, 5.806, 17.557], [1.193, 8.699, 16.917], [7.93, 9.504, 16.034]]}, "run_times": ["melt and quench of 2 cells with the learned potential PET-MAD, 64 runs (176 atoms): 3,810 to 7,221 s each on 4 vCPUs (AMD EPYC).", "r²SCAN relaxation, 127 runs (176 atoms): 197 to 989 s each on 16 vCPUs (AMD EPYC, Intel Xeon).", "HSE06 single point, 3 runs (176 atoms): 1,290 to 1,454 s each on 16 vCPUs (AMD EPYC, Intel Xeon)."]}